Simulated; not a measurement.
{"formula": "K2BaCdBr6", "space_group": "R3", "property": "relaxed structure and formation energy", "method": {"name": "r²SCAN+rVV10", "program": "dft"}, "notes": ["A learned potential took the relaxation's first steps, and DFT finished it. No distortion of lower symmetry was looked for, except any that an order of spins or orbitals brings, so the crystal may be unstable against one.", "The hull is built from a list of measured and predicted phases of these elements, in the same method. Most of those were relaxed by a learned potential and then loosely by DFT, which in a few left the potential's cell as it was.", "A label such as K1 counts that element's sites, in the structure's order.", "The formation energy is relative to bcc K, bcc Ba, hcp Cd and solid Br₂.", "Our list of phases has no other structure of this formula, so none was compared.", "The gap of a halide in r²SCAN+rVV10 is typically 25 to 35% too narrow, by our tests."], "values": {"formation_energy_eV_per_atom": -1.804, "energy_above_hull_meV_per_atom": 82, "cohesive_energy_eV_per_atom": 3.23, "band_gap_eV": 4.16, "gap_is_direct": false, "least_direct_gap_eV": 4.22, "density_g_per_cm3": 3.67, "volume_Å3_per_atom": 36.49, "magnetic_order": "none", "dimensions_of_bonding": 3, "is_polar": true, "nearest_neighbours_Å": {"Cd–Br": 2.77, "Ba–Br": 3.13, "K–Br": 3.2}, "neighbours": {"K1": "6 Br (3 at 3.20 and 3 at 3.42 Å)", "K2": "6 Br (3 at 3.26 and 3 at 3.36 Å)", "Ba": "6 Br (3 at 3.13 and 3 at 3.22 Å) [BaBr₆ octahedron, angles 86 to 99°]", "Cd": "6 Br (3 at 2.77 and 3 at 2.81 Å) [CdBr₆ octahedron, angles 86 to 96°]", "Br1": "1 Cd at 2.77 Å, 1 Ba at 3.22 Å and 2 K at 3.26 and 3.42 Å", "Br2": "1 Cd at 2.81 Å, 1 Ba at 3.13 Å and 2 K at 3.20 and 3.36 Å"}, "lowest_mixture_of_other_formulas": [{"formula": "K4CdBr6", "space_group": "R-3c", "share_of_atoms": 0.367, "formation_energy_eV_per_atom": -1.738, "structure_is_by_analogy": true}, {"formula": "KCdBr3", "space_group": "Pnma", "share_of_atoms": 0.333, "formation_energy_eV_per_atom": -1.446, "structure_is_by_analogy": true}, {"formula": "BaBr2", "space_group": "Pnma", "share_of_atoms": 0.3, "formation_energy_eV_per_atom": -2.556, "structure_is_from": "the Materials Project"}], "energy_above_that_mixture_meV_per_atom": 82}, "structure": {"cell": {"a": 7.956, "c": 19.975}, "sites": [["K", "3a", 0, 0, 0], ["K", "3a", 0, 0, 0.4959], ["Ba", "3a", 0, 0, 0.2137], ["Cd", "3a", 0, 0, 0.7096], ["Br", "9b", 0.0134, 0.3989, 0.448], ["Br", "9b", 0.0725, 0.6966, 0.2892]], "relaxed_in": "r²SCAN+rVV10", "before_relaxation": {"source": "a calculated one from the Alexandria database", "space_group": "R3", "cell": {"a": 8.067, "c": 20.612}, "sites": [["K", "3a", 0, 0, 0], ["K", "3a", 0, 0, 0.4971], ["Ba", "3a", 0, 0, 0.2122], ["Cd", "3a", 0, 0, 0.709], ["Br", "9b", 0.0121, 0.399, 0.4464], ["Br", "9b", 0.0743, 0.7008, 0.289]]}}, "notes_on_the_results": {"notes": ["Through its 6 Br, Ba shares corners with 6 Cd. Through its 6 Br, Cd shares corners with 6 Ba. That count leaves out K.", "No moments survive from a start with parallel spins.", "The band gap is indirect, from a point near k = (0.38, 0.1, 0.39) to Γ. The least direct gap lies at Γ. Here k is in the reciprocal axes of the conventional cell."], "on_the_method": {"known_error": "On compounds with a large volume per atom in our tests, it missed measured formation enthalpies by 0.06 eV per atom and volumes by 1.7% on average. Its competing phases and elements may have used any of our builds. Put on one zero, their energies agreed within 0.13 meV per atom in nine of ten, but about one magnetic run in fifty ended in another state."}}, "run_times": {"relaxation_and_ground_state": ["The learned potential PET-MAD, first guess at the structure, which DFT may not use (10 atoms): 10 s on 4 vCPUs (AMD EPYC).", "r²SCAN+rVV10 single point (10 atoms, 3×3×3 k-mesh, spin-polarised): 20 s on 4 vCPUs (Intel Xeon).", "r²SCAN+rVV10 relaxation (10 atoms, 3×3×3 k-mesh, 6 steps): 28 s on 4 vCPUs (Intel Xeon).", "r²SCAN+rVV10 relaxation (10 atoms, 5×5×5 k-mesh, 2 steps): 5 s on 16 vCPUs (AMD EPYC).", "r²SCAN+rVV10 single point with band energies (10 atoms, 3×3×3 k-mesh, bands at 47 k-points): 5 s on 16 vCPUs (AMD EPYC).", "r²SCAN+rVV10 single point with band energies, 2 runs (10 atoms, 3×3×3 k-mesh): 20 s (bands at 15 k-points) and 29 s (bands at 25 k-points) on 4 vCPUs (Intel Xeon).", "Together these used 9.8 vCPU-minutes."]}}